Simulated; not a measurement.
{"step": "SiH3SiHSiH3* → SiH3SiH* + SiH3*", "face": "δ-Ni₂Si(100)", "about": "Part of a network of reactions for the thermal atomic layer deposition of Ni2Si on itself. The slab was cut from the crystal at rev-vdW-DF2's lattice (a = 5.016, b = 3.715, c = 7.040 Å), and is 6.9 Å thick, with its lowest 44% of atoms held and Ni outermost. In rev-vdW-DF2 it had the lowest surface energy, by only 1 to 3%, of 57 endings of 9 low-index faces that aren't polar, each in its smallest cell, at chemical potentials midway between those of the film's equilibria with its two neighbouring solids. In rev-vdW-DF2's tests of this slab with Cl, CO and an adatom, a finer k-mesh than the energies' moved an energy of adsorption by up to 0.007 eV (0.5%), a wider cell (where the site was the same) by 0.009 eV (0.7%), and more held layers by 0.07 eV (5.0%), where the percentages are of those energies' mean size. The film is taken to be this form of the crystal, though it may grow in another, or be amorphous.", "method": "Plane-wave PAW DFT in our DFT code. rev-vdW-DF2 made the structures and vibrations, from starts that learned potentials proposed, and r²SCAN+rVV10, optB88-vdW and RPBE are single points on those structures. optB88-vdW is close kin to rev-vdW-DF2, so their agreement shows little, and RPBE has no dispersion, so it binds large fragments too weakly. A star marks what is adsorbed. Each fragment is alone in its cell on a clean face, where a film that grows is crowded and rough. Energies are electronic, with no zero-point energy unless they say so. The slab is Ni48Si24, with its lowest 32 atoms held, in a cell of 1.05 nm² by 22.5 Å, with a dipole correction. Its k-mesh is 2×2 shifted for structures and 3×3 for energies, which are extrapolated from a Gaussian smearing of 0.2 eV. Each energy had a search for lower electronic states. rev-vdW-DF2's also tested for a magnet, and the other methods have spin only where it found one. Wavenumbers are with the slab held still, so by the reduced mass the stretch of a bond to one of its atoms is too low, by up to about half where that atom is much the lighter. Reactants and products are each at their lowest found, and apart, from runs that aren't among those timed here. Atoms count as bonded within 1.22 times the sum of their covalent radii plus 0.1 Å, and hollows of different stacking aren't told apart.", "search": "The learned potential PET-MAD began 18 scans and 40 guesses with the bonds half made, and refined the lowest, which it also tried at 24 other places. Another learned potential climbed from 32 copies of the lowest tops. DFT tried 2 of the lowest paths, and a lower one may exist. Moves between sites and conformers are taken to be faster than the step. One calculator jumped between all these structures, which is the likely cause of any warning on its trajectory's energy.", "known_errors": ["Against 15 barriers of small molecules on Ru, Rh, Ir and NiAl, derived from measurements (three are those of functionals that match molecular beams, one of them RPBE), the mean absolute error was 0.41 eV (46% of the mean size) in rev-vdW-DF2, 0.50 (55%) in r²SCAN+rVV10, 0.35 (39%) in optB88-vdW and 0.16 (18%) in RPBE. On average rev-vdW-DF2 put the 7 from the gas 0.56 eV (77%) too low, the 5 splittings on the surface 0.29 eV (31%) too low and the 3 recombinations 0.28 eV (22%) too high. In rev-vdW-DF2, 29 differences between them of over 0.2 eV (0.87 on average) were 58% off, and 86% had the right sign. So rev-vdW-DF2 missed our pass mark (0.2 eV and 25%, with differences under 50% off and 85% right in sign). RPBE met it. Trends between faces are barely tested. No measured case had a halogen, a precursor or a large ligand, or was on Mo or a silicide.", "A random 162 steps were searched again on PET-MAD alone, about three times as hard and from another seed. In rev-vdW-DF2 its top was over 0.1 eV lower (about 14% of a typical barrier) in 24, and that much higher in 11. Only 10 of the lower ones were converged saddles that lead to the products, and those were at most 0.5 eV lower.", "As a test of the program alone, VASP made r²SCAN+rVV10 single points on the same structures for 1099 steps of smaller fragments without spin. Its barriers differed from our DFT code's by a mean 0.004 eV (0.6% of their mean size), and by at most 0.03."], "outcome": "On the lowest proposed path DFT couldn't converge this step's saddle, so the barrier is only an estimate, which may be too high or too low. The top is no stationary point: DFT relaxed it with its reacting coordinates held where PET-MAD's path was highest, and with springs on any other bond within the adsorbate that was about to part. ", "reaction_energy_eV": {"rev-vdW-DF2": -0.35, "r²SCAN+rVV10": -0.48, "optB88-vdW": -0.21, "RPBE": -0.28, "range": "0.27 eV, 82% of their mean size (0.27 eV without RPBE)", "signs": "agree"}, "in_rev-vdW-DF2": {"apart": {"SiH3SiHSiH3*": "Si to 3 Ni; H to 1 Ni (×4); Si to 3 Ni and 3 Si; Si to 2 Ni", "SiH3*": "Si to 3 Ni; H to 1 Ni (×2)", "SiH3SiH*": "Si to 3 Ni and 3 Si; H to 1 Ni (×3); Si to 3 Ni"}, "at_the_top": {"bonds_to_the_slab_Å": {"Si1–Ni(s)": [2.3, 2.32, 2.8], "Si1–Si(s)": [2.84], "H2–Ni(s)": [1.58], "Si5–Ni(s)": [2.23, 2.23, 2.4], "Si5–Si(s)": [2.59, 2.67, 2.73], "Si7–Ni(s)": [2.28, 2.29], "H10–Ni(s)": [1.6]}, "own_bonds_Å": {"Si1–H2": 1.68, "Si1–H3": 1.49, "Si1–H4": 1.51, "Si5–H6": 1.49, "Si5–Si7": 2.8, "Si7–H8": 1.5, "Si7–H9": 1.5, "Si7–H10": 1.67}, "bader_charge_e": 0.7, "bader_charges_e": {"Si1": 1.84, "Si5": 1.02, "Si7": 1.91}, "work_function_eV": {"clean": 4.95, "with_it": 4.85}, "d_band_centre_of_the_bonded_atoms_when_clean_eV": -1.55, "largest_move_of_a_slab_atom_Å": 0.37, "wavenumbers_cm-1": "193i 91 147 201 203 221 268 304 312 312 345 390 459 492 561 599 633 667 710 904 919 1189 1225 1534 1561 2028 2093 2124 2132 2152", "structure_Å": "Si1 0.00 0.00 1.46; H2 1.52 -0.70 1.59; H3 -0.71 -0.79 2.50; H4 0.33 1.34 2.08; Si5 -2.37 -2.57 0.47; H6 -1.82 -2.17 1.80; Si7 -4.87 -2.65 1.72; H8 -5.36 -1.56 2.62; H9 -3.90 -3.47 2.52; H10 -6.16 -3.71 1.70; Ni(s) -0.66 -0.68 -1.18; Si(s) 0.97 1.06 -0.99; Ni(s) -1.19 1.36 0.00; Ni(s) 1.47 -1.09 0.06; Ni(s) -2.34 -2.36 -1.92; Si(s) -3.94 -4.15 -0.84; Si(s) -2.86 -0.10 -0.57; Si(s) 0.06 -2.84 -0.61; Ni(s) -4.31 -1.87 -0.35; Ni(s) -1.67 -4.39 -0.62; Ni(s) -6.09 -3.69 0.09"}}, "doubts": ["Some of these results are doubtful; see the notes after them."], "notes_on_the_results": {"doubts": ["SiH3SiHSiH3* is 0.74 eV higher in rev-vdW-DF2 in the lowest pose found with no bond past the usual limit."]}, "run_times": ["a search for a fragment's poses with the learned potential PET-MAD (82 atoms): 769 s on 16 vCPUs (AMD EPYC).", "a search for a step's saddles with the learned potential PET-MAD (82 atoms): 1,543 s on 16 vCPUs (AMD EPYC).", "rev-vdW-DF2 search for a saddle and its ends in our DFT code, with the learned potential PET-MAD choosing the steps, 2 runs (82 atoms): 304 to 813 s each on 16 vCPUs (AMD EPYC).", "rev-vdW-DF2 relaxation of a slab in our DFT code (72 atoms): 23 s on 16 vCPUs (AMD EPYC).", "rev-vdW-DF2 single point on a slab in our DFT code, with a search for lower electronic states, 3 runs (72 to 82 atoms): 21 to 215 s each on 16 vCPUs (AMD EPYC).", "r²SCAN+rVV10 single point on a slab in our DFT code, with a search for lower electronic states, 2 runs (72 to 82 atoms): 89 to 150 s each on 16 vCPUs (AMD EPYC).", "optB88-vdW single point on a slab in our DFT code, with a search for lower electronic states, 2 runs (72 to 82 atoms): 32 to 42 s each on 16 vCPUs (AMD EPYC).", "RPBE single point on a slab in our DFT code, with a search for lower electronic states, 2 runs (72 to 82 atoms): 26 s each on 16 vCPUs (AMD EPYC).", "searches for saddles and their ends with a learned potential, and not DFT (82 atoms): 29 s on one shared H100.", "rev-vdW-DF2 force constants of an adsorbate by finite differences in our DFT code, 2 runs (82 atoms): 246 to 314 s each on 16 vCPUs (AMD EPYC)."]}